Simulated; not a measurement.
{"series": "The ions of ZrCl3X, in the gas", "what_changes": "the ligand X", "about": "These values are gathered from the members' own records, and the series may have further members that aren't given here. A pair of members is compared in the methods that have both. The methods disagree on it if two put it in opposite orders, each by more than any stated margin, and it's otherwise too close to tell if one is within that margin. Signs are counted likewise. A percentage is null where the mean size is within the margin. Agreement between methods doesn't show that they're right.", "quantities": [{"quantity": "the vertical ionisation energy, in eV", "methods_and_checks": ["Single points in PySCF, in a triple-zeta basis with diffuse functions (quadruple zeta for CCSD(T)), on ωB97X-D3(BJ) structures, with a shared spin–orbit shift and, unless the value is vertical, zero-point energy. A member may never have been made. The check that follows covers only the members that are marked as within it. On 24 measured vertical ionisation energies of transition metals' compounds (d⁰ and d¹⁰ halides and oxides, metallocenes and two carbonyls), ωB97M-V is off by a mean of 0.22 eV (2.3%), which passes the limit of 5% that was set beforehand, as do its trends."], "members": [{"member": "ZrCpCl3 (X = Cp)", "ωB97M-V": 9.82, "PBE0-D3(BJ)": 9.6, "r²SCAN-D4": 9.4, "B2GP-PLYP-D3(BJ)": 9.79}, {"member": "Zr(allyl)Cl3 (X = allyl, allyl)", "ωB97M-V": 9.14, "PBE0-D3(BJ)": 8.97, "r²SCAN-D4": 8.82, "B2GP-PLYP-D3(BJ)": 9.1, "CCSD(T)": 9.14}, {"member": "ZrHCl3 (X = H)", "ωB97M-V": 11.57, "PBE0-D3(BJ)": 11.22, "r²SCAN-D4": 11.05, "B2GP-PLYP-D3(BJ)": 11.28, "CCSD(T)": 11.4}, {"member": "ZrMeCl3 (X = Me)", "ωB97M-V": 10.62, "PBE0-D3(BJ)": 10.43, "r²SCAN-D4": 10.25, "B2GP-PLYP-D3(BJ)": 10.48, "CCSD(T)": 10.57}, {"member": "ZrEtCl3 (X = Et)", "ωB97M-V": 9.83, "PBE0-D3(BJ)": 9.66, "r²SCAN-D4": 9.48, "B2GP-PLYP-D3(BJ)": 9.75, "CCSD(T)": 9.85}, {"member": "Zr(iPr)Cl3 (X = iPr, isopropyl)", "ωB97M-V": 9.29, "PBE0-D3(BJ)": 9.12, "r²SCAN-D4": 8.95, "B2GP-PLYP-D3(BJ)": 9.24, "CCSD(T)": 9.34}, {"member": "Zr(tBu)Cl3 (X = tBu, tert-butyl)", "ωB97M-V": 8.9, "PBE0-D3(BJ)": 8.74, "r²SCAN-D4": 8.58, "B2GP-PLYP-D3(BJ)": 8.87}, {"member": "Zr(CH2tBu)Cl3 (X = CH2tBu, neopentyl)", "ωB97M-V": 9.6, "PBE0-D3(BJ)": 9.39, "r²SCAN-D4": 9.22, "B2GP-PLYP-D3(BJ)": 9.51}, {"member": "Zr(CH2SiMe3)Cl3 (X = CH2SiMe3, trimethylsilylmethyl)", "ωB97M-V": 9.71, "PBE0-D3(BJ)": 9.45, "r²SCAN-D4": 9.25, "B2GP-PLYP-D3(BJ)": 9.64}, {"member": "Zr(CH2Ph)Cl3 (X = CH2Ph, benzyl)", "note": "Zr(CH2Ph)Cl3 has 1 further Zr–C contact at a bonding distance (2.49 Å).", "ωB97M-V": 8.57, "PBE0-D3(BJ)": 8.42, "r²SCAN-D4": 8.31, "B2GP-PLYP-D3(BJ)": 8.56}, {"member": "Zr(CF3)Cl3 (X = CF3, trifluoromethyl)", "ωB97M-V": 11.19, "PBE0-D3(BJ)": 10.97, "r²SCAN-D4": 10.65, "B2GP-PLYP-D3(BJ)": 11.12}, {"member": "Zr(vinyl)Cl3 (X = vinyl, vinyl)", "note": "Zr(vinyl)Cl3 has 1 further Zr–C contact at a bonding distance (2.60 Å).", "ωB97M-V": 10.58, "PBE0-D3(BJ)": 10.3, "r²SCAN-D4": 10.05, "B2GP-PLYP-D3(BJ)": 10.5, "CCSD(T)": 10.53}, {"member": "ZrPhCl3 (X = Ph)", "ωB97M-V": 9.44, "PBE0-D3(BJ)": 9.39, "r²SCAN-D4": 9.31, "B2GP-PLYP-D3(BJ)": 9.51}, {"member": "Zr(SiH3)Cl3 (X = SiH3, silyl)", "ωB97M-V": 9.66, "PBE0-D3(BJ)": 9.46, "r²SCAN-D4": 9.34, "B2GP-PLYP-D3(BJ)": 9.51, "CCSD(T)": 9.61}, {"member": "Zr(SiMe3)Cl3 (X = SiMe3, trimethylsilyl)", "ωB97M-V": 8.55, "PBE0-D3(BJ)": 8.34, "r²SCAN-D4": 8.19, "B2GP-PLYP-D3(BJ)": 8.46}, {"member": "Zr(SiCl3)Cl3 (X = SiCl3, trichlorosilyl)", "ωB97M-V": 9.79, "PBE0-D3(BJ)": 9.58, "r²SCAN-D4": 9.39, "B2GP-PLYP-D3(BJ)": 9.69}, {"member": "Zr(GeH3)Cl3 (X = GeH3, germyl)", "ωB97M-V": 9.56, "PBE0-D3(BJ)": 9.45, "r²SCAN-D4": 9.35, "B2GP-PLYP-D3(BJ)": 9.51, "CCSD(T)": 9.59}, {"member": "ZrFCl3 (X = F)", "note": "It's within the check.", "ωB97M-V": 12.05, "PBE0-D3(BJ)": 11.6, "r²SCAN-D4": 11.34, "B2GP-PLYP-D3(BJ)": 11.89, "CCSD(T)": 12.1}, {"member": "ZrCl4 (X = Cl)", "note": "It's within the check.", "ωB97M-V": 11.99, "PBE0-D3(BJ)": 11.48, "r²SCAN-D4": 11.17, "B2GP-PLYP-D3(BJ)": 11.8, "CCSD(T)": 12.01}, {"member": "ZrCl3Br (X = Br)", "note": "It's within the check.", "ωB97M-V": 11.24, "PBE0-D3(BJ)": 10.99, "r²SCAN-D4": 10.77, "B2GP-PLYP-D3(BJ)": 11.24, "CCSD(T)": 11.31}, {"member": "ZrCl3I (X = I)", "note": "It's within the check.", "ωB97M-V": 10.14, "PBE0-D3(BJ)": 10.1, "r²SCAN-D4": 10.0, "B2GP-PLYP-D3(BJ)": 10.16, "CCSD(T)": 10.22}, {"member": "ZrCl3(NCO) (X = NCO, isocyanato)", "ωB97M-V": 11.47, "PBE0-D3(BJ)": 11.12, "r²SCAN-D4": 10.8, "B2GP-PLYP-D3(BJ)": 11.57, "CCSD(T)": 11.5}, {"member": "ZrCl3(NH2) (X = NH2, amido)", "ωB97M-V": 10.49, "PBE0-D3(BJ)": 10.22, "r²SCAN-D4": 10.02, "B2GP-PLYP-D3(BJ)": 10.43, "CCSD(T)": 10.51}, {"member": "ZrCl3(NHMe) (X = NHMe, methylamido)", "ωB97M-V": 9.75, "PBE0-D3(BJ)": 9.55, "r²SCAN-D4": 9.39, "B2GP-PLYP-D3(BJ)": 9.75, "CCSD(T)": 9.84}, {"member": "ZrCl3(NHtBu) (X = NHtBu, tert-butylamido)", "ωB97M-V": 9.41, "PBE0-D3(BJ)": 9.18, "r²SCAN-D4": 9.04, "B2GP-PLYP-D3(BJ)": 9.42}, {"member": "ZrCl3(NMe2) (X = NMe2, dimethylamido)", "ωB97M-V": 9.23, "PBE0-D3(BJ)": 9.05, "r²SCAN-D4": 8.91, "B2GP-PLYP-D3(BJ)": 9.26, "CCSD(T)": 9.37}, {"member": "ZrCl3(NEtMe) (X = NEtMe, ethylmethylamido)", "ωB97M-V": 9.13, "PBE0-D3(BJ)": 8.95, "r²SCAN-D4": 8.81, "B2GP-PLYP-D3(BJ)": 9.17}, {"member": "ZrCl3(NEt2) (X = NEt2, diethylamido)", "ωB97M-V": 9.05, "PBE0-D3(BJ)": 8.86, "r²SCAN-D4": 8.72, "B2GP-PLYP-D3(BJ)": 9.09}, {"member": "ZrCl3(NiPr2) (X = NiPr2, diisopropylamido)", "ωB97M-V": 8.84, "PBE0-D3(BJ)": 8.62, "r²SCAN-D4": 8.49, "B2GP-PLYP-D3(BJ)": 8.86}, {"member": "ZrCl3(NC4H8) (X = NC4H8, pyrrolidino)", "ωB97M-V": 9.07, "PBE0-D3(BJ)": 8.89, "r²SCAN-D4": 8.77, "B2GP-PLYP-D3(BJ)": 9.12}, {"member": "ZrCl3(NSi2H6) (X = NSi2H6, disilylamido)", "note": "ZrCl3(NSi2H6) has 1 further Zr–Si contact at a bonding distance (2.94 Å).", "ωB97M-V": 10.3, "PBE0-D3(BJ)": 9.99, "r²SCAN-D4": 9.78, "B2GP-PLYP-D3(BJ)": 10.33, "CCSD(T)": 10.43}, {"member": "ZrCl3(hmds) (X = hmds, bis(trimethylsilyl)amido)", "ωB97M-V": 9.43, "PBE0-D3(BJ)": 9.05, "r²SCAN-D4": 8.82, "B2GP-PLYP-D3(BJ)": 9.47}, {"member": "ZrCl3(OMe) (X = OMe, methoxo)", "ωB97M-V": 11.36, "PBE0-D3(BJ)": 10.86, "r²SCAN-D4": 10.5, "B2GP-PLYP-D3(BJ)": 11.47, "CCSD(T)": 11.49}, {"member": "ZrCl3(OEt) (X = OEt, ethoxo)", "ωB97M-V": 11.17, "PBE0-D3(BJ)": 10.69, "r²SCAN-D4": 10.32, "B2GP-PLYP-D3(BJ)": 11.3, "CCSD(T)": 11.32}, {"member": "ZrCl3(OiPr) (X = OiPr, isopropoxo)", "ωB97M-V": 11.0, "PBE0-D3(BJ)": 10.55, "r²SCAN-D4": 10.19, "B2GP-PLYP-D3(BJ)": 11.13}, {"member": "ZrCl3(OtBu) (X = OtBu, tert-butoxo)", "ωB97M-V": 10.88, "PBE0-D3(BJ)": 10.45, "r²SCAN-D4": 10.09, "B2GP-PLYP-D3(BJ)": 10.99}, {"member": "ZrCl3(OCH2CF3) (X = OCH2CF3, 2,2,2-trifluoroethoxo)", "ωB97M-V": 11.68, "PBE0-D3(BJ)": 11.12, "r²SCAN-D4": 10.74, "B2GP-PLYP-D3(BJ)": 11.8}, {"member": "ZrCl3(OPh) (X = OPh, phenoxo)", "ωB97M-V": 8.93, "PBE0-D3(BJ)": 8.85, "r²SCAN-D4": 8.76, "B2GP-PLYP-D3(BJ)": 9.01}, {"member": "ZrCl3(OSiH3) (X = OSiH3, siloxo)", "ωB97M-V": 11.63, "PBE0-D3(BJ)": 11.01, "r²SCAN-D4": 10.61, "B2GP-PLYP-D3(BJ)": 11.69, "CCSD(T)": 11.75}, {"member": "ZrCl3(OSiMe3) (X = OSiMe3, trimethylsiloxo)", "ωB97M-V": 10.71, "PBE0-D3(BJ)": 10.27, "r²SCAN-D4": 9.9, "B2GP-PLYP-D3(BJ)": 10.71}, {"member": "ZrCl3(SMe) (X = SMe, methanethiolato)", "ωB97M-V": 9.81, "PBE0-D3(BJ)": 9.68, "r²SCAN-D4": 9.59, "B2GP-PLYP-D3(BJ)": 9.78, "CCSD(T)": 9.89}, {"member": "ZrCl3(StBu) (X = StBu, tert-butanethiolato)", "ωB97M-V": 9.36, "PBE0-D3(BJ)": 9.2, "r²SCAN-D4": 9.13, "B2GP-PLYP-D3(BJ)": 9.34}, {"member": "ZrCl3(O2CH) (X = O2CH, formato)", "ωB97M-V": 11.56, "PBE0-D3(BJ)": 11.15, "r²SCAN-D4": 10.87, "B2GP-PLYP-D3(BJ)": 11.53, "CCSD(T)": 11.61}, {"member": "ZrCl3(OAc) (X = OAc, acetato)", "ωB97M-V": 11.34, "PBE0-D3(BJ)": 10.92, "r²SCAN-D4": 10.59, "B2GP-PLYP-D3(BJ)": 11.31, "CCSD(T)": 11.4}, {"member": "ZrCl3(acac) (X = acac, acetylacetonato)", "ωB97M-V": 9.72, "PBE0-D3(BJ)": 9.51, "r²SCAN-D4": 9.26, "B2GP-PLYP-D3(BJ)": 9.74}, {"member": "ZrCl3(hfac) (X = hfac, hexafluoroacetylacetonato)", "ωB97M-V": 10.77, "PBE0-D3(BJ)": 10.46, "r²SCAN-D4": 10.15, "B2GP-PLYP-D3(BJ)": 10.85}, {"member": "ZrCl3(Me-amd) (X = Me-amd, N,N'-dimethylacetamidinato)", "ωB97M-V": 8.68, "PBE0-D3(BJ)": 8.51, "r²SCAN-D4": 8.38, "B2GP-PLYP-D3(BJ)": 8.73}, {"member": "ZrCl3(dmae) (X = dmae, 2-dimethylaminoethoxo)", "ωB97M-V": 10.4, "PBE0-D3(BJ)": 9.93, "r²SCAN-D4": 9.57, "B2GP-PLYP-D3(BJ)": 10.37}, {"member": "ZrCl3(dmp) (X = dmp, 3-dimethylaminopropyl)", "ωB97M-V": 9.18, "PBE0-D3(BJ)": 8.95, "r²SCAN-D4": 8.79, "B2GP-PLYP-D3(BJ)": 9.08}], "agreement": {"margin": 0.05, "all methods": {"on_each_member's_sign": {"agree": 49, "disagree": 0}, "on_each_pair's_order": {"agree": 1057, "disagree": 38, "too_close_to_tell": 81}}, "PBE0-D3(BJ) against ωB97M-V": {"on_each_member's_sign": {"agree": 49, "disagree": 0}, "on_each_pair's_order": {"agree": 1115, "disagree": 13, "too_close_to_tell": 48}, "mean_difference": -0.272, "mean_absolute_difference_as_percent_of_the_mean_size": 2.7, "mean_absolute_difference_in_changes_between_members_as_percent_of_their_mean_size": 13.3}, "r²SCAN-D4 against ωB97M-V": {"on_each_member's_sign": {"agree": 49, "disagree": 0}, "on_each_pair's_order": {"agree": 1083, "disagree": 30, "too_close_to_tell": 63}, "mean_difference": -0.484, "mean_absolute_difference_as_percent_of_the_mean_size": 4.8, "mean_absolute_difference_in_changes_between_members_as_percent_of_their_mean_size": 22.2}, "B2GP-PLYP-D3(BJ) against ωB97M-V": {"on_each_member's_sign": {"agree": 49, "disagree": 0}, "on_each_pair's_order": {"agree": 1112, "disagree": 3, "too_close_to_tell": 61}, "mean_difference": -0.0139, "mean_absolute_difference_as_percent_of_the_mean_size": 0.7, "mean_absolute_difference_in_changes_between_members_as_percent_of_their_mean_size": 8.4}, "CCSD(T) against ωB97M-V": {"on_each_member's_sign": {"agree": 23, "disagree": 0}, "on_each_pair's_order": {"agree": 239, "disagree": 2, "too_close_to_tell": 12}, "mean_difference": 0.0435, "mean_absolute_difference_as_percent_of_the_mean_size": 0.7, "mean_absolute_difference_in_changes_between_members_as_percent_of_their_mean_size": 7.5}}}, {"quantity": "the adiabatic ionisation energy, in eV", "methods_and_checks": ["Single points in PySCF, in a triple-zeta basis with diffuse functions (quadruple zeta for CCSD(T)), on ωB97X-D3(BJ) structures, with a shared spin–orbit shift and, unless the value is vertical, zero-point energy. A member may never have been made. Each ion has the lowest form that any start reached. Other isomers weren't searched for, and may lie lower. The check that follows covers only the members that are marked as within it. On 23 measured adiabatic ionisation energies of transition metals' compounds (small oxides, carbonyls, Cp compounds and three monofluorides), ωB97M-V is off by a mean of 0.22 eV (2.9%), which passes the limit of 5% that was set beforehand, as do its trends."], "members": [{"member": "ZrCpCl3 (X = Cp)", "ωB97M-V": 9.32, "PBE0-D3(BJ)": 9.2, "r²SCAN-D4": 9.05, "B2GP-PLYP-D3(BJ)": 9.34}, {"member": "Zr(allyl)Cl3 (X = allyl, allyl)", "ωB97M-V": 8.48, "PBE0-D3(BJ)": 8.37, "r²SCAN-D4": 8.26, "B2GP-PLYP-D3(BJ)": 8.46, "CCSD(T)": 8.51}, {"member": "ZrHCl3 (X = H)", "note": "ZrHCl3⁺ has 1 stretched or broken Zr–H bond (3.16 Å) and 1 new Cl–H contact at a bonding distance (1.29 Å). So this value isn't comparable with an intact ion's.", "ωB97M-V": 9.84, "PBE0-D3(BJ)": 9.78, "r²SCAN-D4": 9.86, "B2GP-PLYP-D3(BJ)": 9.92, "CCSD(T)": 9.97}, {"member": "ZrMeCl3 (X = Me)", "ωB97M-V": 9.66, "PBE0-D3(BJ)": 9.52, "r²SCAN-D4": 9.41, "B2GP-PLYP-D3(BJ)": 9.56, "CCSD(T)": 9.64}, {"member": "ZrEtCl3 (X = Et)", "ωB97M-V": 8.97, "PBE0-D3(BJ)": 8.83, "r²SCAN-D4": 8.7, "B2GP-PLYP-D3(BJ)": 8.92, "CCSD(T)": 9.02}, {"member": "Zr(iPr)Cl3 (X = iPr, isopropyl)", "ωB97M-V": 8.49, "PBE0-D3(BJ)": 8.34, "r²SCAN-D4": 8.21, "B2GP-PLYP-D3(BJ)": 8.46, "CCSD(T)": 8.58}, {"member": "Zr(tBu)Cl3 (X = tBu, tert-butyl)", "ωB97M-V": 8.13, "PBE0-D3(BJ)": 7.97, "r²SCAN-D4": 7.84, "B2GP-PLYP-D3(BJ)": 8.13}, {"member": "Zr(CH2tBu)Cl3 (X = CH2tBu, neopentyl)", "note": "Zr(CH2tBu)Cl3⁺ has 2 new Zr–C contacts at a bonding distance (2.86, 2.88 Å) and 2 new Zr–H contacts at a bonding distance (2.31, 2.32 Å). So this value isn't comparable with an intact ion's.", "ωB97M-V": 8.7, "PBE0-D3(BJ)": 8.53, "r²SCAN-D4": 8.42, "B2GP-PLYP-D3(BJ)": 8.6}, {"member": "Zr(CH2SiMe3)Cl3 (X = CH2SiMe3, trimethylsilylmethyl)", "note": "Zr(CH2SiMe3)Cl3⁺ has 1 new Zr–Si contact at a bonding distance (2.79 Å) and 2 new Zr–C contacts at a bonding distance (2.77, 2.79 Å). So this value isn't comparable with an intact ion's.", "ωB97M-V": 8.91, "PBE0-D3(BJ)": 8.75, "r²SCAN-D4": 8.65, "B2GP-PLYP-D3(BJ)": 8.83}, {"member": "Zr(CH2Ph)Cl3 (X = CH2Ph, benzyl)", "note": "Zr(CH2Ph)Cl3 has 1 further Zr–C contact at a bonding distance (2.49 Å). Zr(CH2Ph)Cl3⁺ has 1 stretched or broken Zr–C bond (3.61 Å) and 3 new Zr–C contacts at a bonding distance (2.66, 2.67 Å). So this value isn't comparable with an intact ion's.", "ωB97M-V": 7.56, "PBE0-D3(BJ)": 7.51, "r²SCAN-D4": 7.44, "B2GP-PLYP-D3(BJ)": 7.61}, {"member": "Zr(CF3)Cl3 (X = CF3, trifluoromethyl)", "note": "Zr(CF3)Cl3⁺ has 1 new Zr–F contact at a bonding distance (2.19 Å). So this value isn't comparable with an intact ion's.", "ωB97M-V": 9.66, "PBE0-D3(BJ)": 9.5, "r²SCAN-D4": 9.38, "B2GP-PLYP-D3(BJ)": 9.54}, {"member": "Zr(vinyl)Cl3 (X = vinyl, vinyl)", "note": "Zr(vinyl)Cl3 has 1 further Zr–C contact at a bonding distance (2.60 Å).", "ωB97M-V": 9.41, "PBE0-D3(BJ)": 9.26, "r²SCAN-D4": 9.17, "B2GP-PLYP-D3(BJ)": 9.37, "CCSD(T)": 9.48}, {"member": "ZrPhCl3 (X = Ph)", "ωB97M-V": 8.91, "PBE0-D3(BJ)": 8.77, "r²SCAN-D4": 8.65, "B2GP-PLYP-D3(BJ)": 8.86}, {"member": "Zr(SiH3)Cl3 (X = SiH3, silyl)", "ωB97M-V": 8.95, "PBE0-D3(BJ)": 8.79, "r²SCAN-D4": 8.73, "B2GP-PLYP-D3(BJ)": 8.87, "CCSD(T)": 8.97}, {"member": "Zr(SiMe3)Cl3 (X = SiMe3, trimethylsilyl)", "ωB97M-V": 7.9, "PBE0-D3(BJ)": 7.71, "r²SCAN-D4": 7.62, "B2GP-PLYP-D3(BJ)": 7.86}, {"member": "Zr(SiCl3)Cl3 (X = SiCl3, trichlorosilyl)", "note": "Zr(SiCl3)Cl3⁺ has 1 new Zr–Cl contact at a bonding distance (2.52 Å). So this value isn't comparable with an intact ion's.", "ωB97M-V": 8.69, "PBE0-D3(BJ)": 8.57, "r²SCAN-D4": 8.45, "B2GP-PLYP-D3(BJ)": 8.62}, {"member": "Zr(GeH3)Cl3 (X = GeH3, germyl)", "note": "Zr(GeH3)Cl3⁺ has 1 new Zr–H contact at a bonding distance (2.19 Å). So this value isn't comparable with an intact ion's.", "ωB97M-V": 8.84, "PBE0-D3(BJ)": 8.73, "r²SCAN-D4": 8.7, "B2GP-PLYP-D3(BJ)": 8.82, "CCSD(T)": 8.91}, {"member": "ZrFCl3 (X = F)", "ωB97M-V": 11.35, "PBE0-D3(BJ)": 11.18, "r²SCAN-D4": 11.14, "B2GP-PLYP-D3(BJ)": 11.36, "CCSD(T)": 11.47}, {"member": "ZrCl4 (X = Cl)", "ωB97M-V": 11.3, "PBE0-D3(BJ)": 11.11, "r²SCAN-D4": 11.08, "B2GP-PLYP-D3(BJ)": 11.29, "CCSD(T)": 11.4}, {"member": "ZrCl3Br (X = Br)", "ωB97M-V": 10.77, "PBE0-D3(BJ)": 10.64, "r²SCAN-D4": 10.63, "B2GP-PLYP-D3(BJ)": 10.8, "CCSD(T)": 10.89}, {"member": "ZrCl3I (X = I)", "ωB97M-V": 9.78, "PBE0-D3(BJ)": 9.78, "r²SCAN-D4": 9.77, "B2GP-PLYP-D3(BJ)": 9.84, "CCSD(T)": 9.88}, {"member": "ZrCl3(NCO) (X = NCO, isocyanato)", "ωB97M-V": 10.95, "PBE0-D3(BJ)": 10.86, "r²SCAN-D4": 10.72, "B2GP-PLYP-D3(BJ)": 11.07, "CCSD(T)": 11.01}, {"member": "ZrCl3(NH2) (X = NH2, amido)", "ωB97M-V": 9.77, "PBE0-D3(BJ)": 9.63, "r²SCAN-D4": 9.55, "B2GP-PLYP-D3(BJ)": 9.72, "CCSD(T)": 9.79}, {"member": "ZrCl3(NHMe) (X = NHMe, methylamido)", "ωB97M-V": 9.02, "PBE0-D3(BJ)": 8.88, "r²SCAN-D4": 8.79, "B2GP-PLYP-D3(BJ)": 9.03, "CCSD(T)": 9.11}, {"member": "ZrCl3(NHtBu) (X = NHtBu, tert-butylamido)", "ωB97M-V": 8.77, "PBE0-D3(BJ)": 8.61, "r²SCAN-D4": 8.52, "B2GP-PLYP-D3(BJ)": 8.79}, {"member": "ZrCl3(NMe2) (X = NMe2, dimethylamido)", "note": "ZrCl3(NMe2)⁺ keeps 1 imaginary mode, of up to 66i cm⁻¹, which pushing the atoms that way didn't remove.", "ωB97M-V": 8.55, "PBE0-D3(BJ)": 8.41, "r²SCAN-D4": 8.33, "B2GP-PLYP-D3(BJ)": 8.59, "CCSD(T)": 8.69}, {"member": "ZrCl3(NEtMe) (X = NEtMe, ethylmethylamido)", "ωB97M-V": 8.45, "PBE0-D3(BJ)": 8.31, "r²SCAN-D4": 8.23, "B2GP-PLYP-D3(BJ)": 8.5}, {"member": "ZrCl3(NEt2) (X = NEt2, diethylamido)", "ωB97M-V": 8.34, "PBE0-D3(BJ)": 8.2, "r²SCAN-D4": 8.12, "B2GP-PLYP-D3(BJ)": 8.39}, {"member": "ZrCl3(NiPr2) (X = NiPr2, diisopropylamido)", "ωB97M-V": 8.26, "PBE0-D3(BJ)": 8.09, "r²SCAN-D4": 8.01, "B2GP-PLYP-D3(BJ)": 8.3}, {"member": "ZrCl3(NC4H8) (X = NC4H8, pyrrolidino)", "ωB97M-V": 8.24, "PBE0-D3(BJ)": 8.09, "r²SCAN-D4": 8.0, "B2GP-PLYP-D3(BJ)": 8.3}, {"member": "ZrCl3(NSi2H6) (X = NSi2H6, disilylamido)", "note": "ZrCl3(NSi2H6) has 1 further Zr–Si contact at a bonding distance (2.94 Å).", "ωB97M-V": 9.51, "PBE0-D3(BJ)": 9.34, "r²SCAN-D4": 9.24, "B2GP-PLYP-D3(BJ)": 9.57, "CCSD(T)": 9.63}, {"member": "ZrCl3(hmds) (X = hmds, bis(trimethylsilyl)amido)", "ωB97M-V": 8.78, "PBE0-D3(BJ)": 8.54, "r²SCAN-D4": 8.41, "B2GP-PLYP-D3(BJ)": 8.85}, {"member": "ZrCl3(OMe) (X = OMe, methoxo)", "ωB97M-V": 10.55, "PBE0-D3(BJ)": 10.37, "r²SCAN-D4": 10.25, "B2GP-PLYP-D3(BJ)": 10.66, "CCSD(T)": 10.75}, {"member": "ZrCl3(OEt) (X = OEt, ethoxo)", "ωB97M-V": 10.28, "PBE0-D3(BJ)": 10.08, "r²SCAN-D4": 9.96, "B2GP-PLYP-D3(BJ)": 10.43, "CCSD(T)": 10.53}, {"member": "ZrCl3(OiPr) (X = OiPr, isopropoxo)", "ωB97M-V": 10.1, "PBE0-D3(BJ)": 9.92, "r²SCAN-D4": 9.78, "B2GP-PLYP-D3(BJ)": 10.15}, {"member": "ZrCl3(OtBu) (X = OtBu, tert-butoxo)", "ωB97M-V": 9.93, "PBE0-D3(BJ)": 9.75, "r²SCAN-D4": 9.59, "B2GP-PLYP-D3(BJ)": 9.96}, {"member": "ZrCl3(OCH2CF3) (X = OCH2CF3, 2,2,2-trifluoroethoxo)", "note": "ZrCl3(OCH2CF3)⁺ has 1 new Zr–F contact at a bonding distance (2.27 Å). So this value isn't comparable with an intact ion's.", "ωB97M-V": 10.57, "PBE0-D3(BJ)": 10.46, "r²SCAN-D4": 10.33, "B2GP-PLYP-D3(BJ)": 10.59}, {"member": "ZrCl3(OPh) (X = OPh, phenoxo)", "ωB97M-V": 8.46, "PBE0-D3(BJ)": 8.4, "r²SCAN-D4": 8.34, "B2GP-PLYP-D3(BJ)": 8.58}, {"member": "ZrCl3(OSiH3) (X = OSiH3, siloxo)", "ωB97M-V": 10.88, "PBE0-D3(BJ)": 10.69, "r²SCAN-D4": 10.67, "B2GP-PLYP-D3(BJ)": 10.86, "CCSD(T)": 10.98}, {"member": "ZrCl3(OSiMe3) (X = OSiMe3, trimethylsiloxo)", "ωB97M-V": 9.61, "PBE0-D3(BJ)": 9.45, "r²SCAN-D4": 9.33, "B2GP-PLYP-D3(BJ)": 9.58}, {"member": "ZrCl3(SMe) (X = SMe, methanethiolato)", "ωB97M-V": 9.21, "PBE0-D3(BJ)": 9.1, "r²SCAN-D4": 9.09, "B2GP-PLYP-D3(BJ)": 9.19, "CCSD(T)": 9.28}, {"member": "ZrCl3(StBu) (X = StBu, tert-butanethiolato)", "ωB97M-V": 8.9, "PBE0-D3(BJ)": 8.78, "r²SCAN-D4": 8.76, "B2GP-PLYP-D3(BJ)": 8.9}, {"member": "ZrCl3(O2CH) (X = O2CH, formato)", "ωB97M-V": 10.57, "PBE0-D3(BJ)": 10.39, "r²SCAN-D4": 10.38, "B2GP-PLYP-D3(BJ)": 10.58, "CCSD(T)": 10.69}, {"member": "ZrCl3(OAc) (X = OAc, acetato)", "ωB97M-V": 10.32, "PBE0-D3(BJ)": 10.12, "r²SCAN-D4": 10.1, "B2GP-PLYP-D3(BJ)": 10.32, "CCSD(T)": 10.44}, {"member": "ZrCl3(acac) (X = acac, acetylacetonato)", "ωB97M-V": 9.1, "PBE0-D3(BJ)": 9.03, "r²SCAN-D4": 8.98, "B2GP-PLYP-D3(BJ)": 9.15}, {"member": "ZrCl3(hfac) (X = hfac, hexafluoroacetylacetonato)", "ωB97M-V": 10.15, "PBE0-D3(BJ)": 9.95, "r²SCAN-D4": 9.92, "B2GP-PLYP-D3(BJ)": 10.15}, {"member": "ZrCl3(Me-amd) (X = Me-amd, N,N'-dimethylacetamidinato)", "ωB97M-V": 8.23, "PBE0-D3(BJ)": 8.07, "r²SCAN-D4": 7.98, "B2GP-PLYP-D3(BJ)": 8.3}, {"member": "ZrCl3(dmae) (X = dmae, 2-dimethylaminoethoxo)", "note": "ZrCl3(dmae)⁺ has 1 stretched or broken Zr–N bond (3.95 Å). So this value isn't comparable with an intact ion's.", "ωB97M-V": 8.42, "PBE0-D3(BJ)": 8.17, "r²SCAN-D4": 8.1, "B2GP-PLYP-D3(BJ)": 8.45}, {"member": "ZrCl3(dmp) (X = dmp, 3-dimethylaminopropyl)", "ωB97M-V": 7.98, "PBE0-D3(BJ)": 7.78, "r²SCAN-D4": 7.68, "B2GP-PLYP-D3(BJ)": 7.88}], "agreement": {"margin": 0.05, "all methods": {"on_each_member's_sign": {"agree": 49, "disagree": 0}, "on_each_pair's_order": {"agree": 1101, "disagree": 8, "too_close_to_tell": 67}}, "PBE0-D3(BJ) against ωB97M-V": {"on_each_member's_sign": {"agree": 49, "disagree": 0}, "on_each_pair's_order": {"agree": 1131, "disagree": 0, "too_close_to_tell": 45}, "mean_difference": -0.147, "mean_absolute_difference_as_percent_of_the_mean_size": 1.6, "mean_absolute_difference_in_changes_between_members_as_percent_of_their_mean_size": 4.7}, "r²SCAN-D4 against ωB97M-V": {"on_each_member's_sign": {"agree": 49, "disagree": 0}, "on_each_pair's_order": {"agree": 1124, "disagree": 4, "too_close_to_tell": 48}, "mean_difference": -0.229, "mean_absolute_difference_as_percent_of_the_mean_size": 2.5, "mean_absolute_difference_in_changes_between_members_as_percent_of_their_mean_size": 7.3}, "B2GP-PLYP-D3(BJ) against ωB97M-V": {"on_each_member's_sign": {"agree": 49, "disagree": 0}, "on_each_pair's_order": {"agree": 1120, "disagree": 0, "too_close_to_tell": 56}, "mean_difference": 0.00776, "mean_absolute_difference_as_percent_of_the_mean_size": 0.5, "mean_absolute_difference_in_changes_between_members_as_percent_of_their_mean_size": 6.4}, "CCSD(T) against ωB97M-V": {"on_each_member's_sign": {"agree": 23, "disagree": 0}, "on_each_pair's_order": {"agree": 244, "disagree": 0, "too_close_to_tell": 9}, "mean_difference": 0.0943, "mean_absolute_difference_as_percent_of_the_mean_size": 1.0, "mean_absolute_difference_in_changes_between_members_as_percent_of_their_mean_size": 6.0}}}, {"quantity": "the adiabatic electron affinity, in eV", "methods_and_checks": ["Single points in PySCF, in a triple-zeta basis with diffuse functions (quadruple zeta for CCSD(T)), on ωB97X-D3(BJ) structures, with a shared spin–orbit shift and, unless the value is vertical, zero-point energy. A member may never have been made. Each ion has the lowest form that any start reached. Other isomers weren't searched for, and may lie lower. The check that follows covers only the members that are marked as within it. On 36 measured adiabatic electron affinities of transition metals' compounds (mostly oxides and carbonyls, with only two halides), ωB97M-V is off by a mean of 0.20 eV (9.8%), which passes the limit of 12% that was set beforehand, as do its trends."], "members": [{"member": "ZrCpCl3 (X = Cp)", "ωB97M-V": 1.17, "PBE0-D3(BJ)": 1.1, "r²SCAN-D4": 1.09, "B2GP-PLYP-D3(BJ)": 1.0}, {"member": "Zr(allyl)Cl3 (X = allyl, allyl)", "ωB97M-V": 1.66, "PBE0-D3(BJ)": 1.64, "r²SCAN-D4": 1.61, "B2GP-PLYP-D3(BJ)": 1.56, "CCSD(T)": 1.61}, {"member": "ZrHCl3 (X = H)", "ωB97M-V": 1.54, "PBE0-D3(BJ)": 1.46, "r²SCAN-D4": 1.42, "B2GP-PLYP-D3(BJ)": 1.4, "CCSD(T)": 1.44}, {"member": "ZrMeCl3 (X = Me)", "ωB97M-V": 1.27, "PBE0-D3(BJ)": 1.18, "r²SCAN-D4": 1.14, "B2GP-PLYP-D3(BJ)": 1.14, "CCSD(T)": 1.19}, {"member": "ZrEtCl3 (X = Et)", "ωB97M-V": 1.25, "PBE0-D3(BJ)": 1.15, "r²SCAN-D4": 1.12, "B2GP-PLYP-D3(BJ)": 1.1, "CCSD(T)": 1.16}, {"member": "Zr(iPr)Cl3 (X = iPr, isopropyl)", "ωB97M-V": 1.24, "PBE0-D3(BJ)": 1.15, "r²SCAN-D4": 1.12, "B2GP-PLYP-D3(BJ)": 1.09, "CCSD(T)": 1.15}, {"member": "Zr(tBu)Cl3 (X = tBu, tert-butyl)", "ωB97M-V": 1.24, "PBE0-D3(BJ)": 1.14, "r²SCAN-D4": 1.1, "B2GP-PLYP-D3(BJ)": 1.07}, {"member": "Zr(CH2tBu)Cl3 (X = CH2tBu, neopentyl)", "ωB97M-V": 1.3, "PBE0-D3(BJ)": 1.2, "r²SCAN-D4": 1.17, "B2GP-PLYP-D3(BJ)": 1.14}, {"member": "Zr(CH2SiMe3)Cl3 (X = CH2SiMe3, trimethylsilylmethyl)", "ωB97M-V": 1.33, "PBE0-D3(BJ)": 1.23, "r²SCAN-D4": 1.19, "B2GP-PLYP-D3(BJ)": 1.17}, {"member": "Zr(CH2Ph)Cl3 (X = CH2Ph, benzyl)", "note": "Zr(CH2Ph)Cl3 has 1 further Zr–C contact at a bonding distance (2.49 Å). Zr(CH2Ph)Cl3⁻ has 1 new Zr–C contact at a bonding distance (2.46 Å). So this value isn't comparable with an intact ion's.", "ωB97M-V": 1.35, "PBE0-D3(BJ)": 1.38, "r²SCAN-D4": 1.39, "B2GP-PLYP-D3(BJ)": 1.24}, {"member": "Zr(CF3)Cl3 (X = CF3, trifluoromethyl)", "ωB97M-V": 2.11, "PBE0-D3(BJ)": 1.98, "r²SCAN-D4": 1.92, "B2GP-PLYP-D3(BJ)": 1.96}, {"member": "Zr(vinyl)Cl3 (X = vinyl, vinyl)", "note": "Zr(vinyl)Cl3 has 1 further Zr–C contact at a bonding distance (2.60 Å).", "ωB97M-V": 1.37, "PBE0-D3(BJ)": 1.36, "r²SCAN-D4": 1.33, "B2GP-PLYP-D3(BJ)": 1.24, "CCSD(T)": 1.31}, {"member": "ZrPhCl3 (X = Ph)", "ωB97M-V": 1.48, "PBE0-D3(BJ)": 1.41, "r²SCAN-D4": 1.39, "B2GP-PLYP-D3(BJ)": 1.3}, {"member": "Zr(SiH3)Cl3 (X = SiH3, silyl)", "ωB97M-V": 1.89, "PBE0-D3(BJ)": 1.8, "r²SCAN-D4": 1.76, "B2GP-PLYP-D3(BJ)": 1.7, "CCSD(T)": 1.77}, {"member": "Zr(SiMe3)Cl3 (X = SiMe3, trimethylsilyl)", "ωB97M-V": 1.62, "PBE0-D3(BJ)": 1.52, "r²SCAN-D4": 1.5, "B2GP-PLYP-D3(BJ)": 1.45}, {"member": "Zr(SiCl3)Cl3 (X = SiCl3, trichlorosilyl)", "ωB97M-V": 2.48, "PBE0-D3(BJ)": 2.38, "r²SCAN-D4": 2.34, "B2GP-PLYP-D3(BJ)": 2.3}, {"member": "Zr(GeH3)Cl3 (X = GeH3, germyl)", "ωB97M-V": 1.93, "PBE0-D3(BJ)": 1.83, "r²SCAN-D4": 1.78, "B2GP-PLYP-D3(BJ)": 1.74, "CCSD(T)": 1.8}, {"member": "ZrFCl3 (X = F)", "ωB97M-V": 1.45, "PBE0-D3(BJ)": 1.36, "r²SCAN-D4": 1.32, "B2GP-PLYP-D3(BJ)": 1.33, "CCSD(T)": 1.36}, {"member": "ZrCl4 (X = Cl)", "ωB97M-V": 1.69, "PBE0-D3(BJ)": 1.58, "r²SCAN-D4": 1.51, "B2GP-PLYP-D3(BJ)": 1.53, "CCSD(T)": 1.57}, {"member": "ZrCl3Br (X = Br)", "ωB97M-V": 1.76, "PBE0-D3(BJ)": 1.64, "r²SCAN-D4": 1.56, "B2GP-PLYP-D3(BJ)": 1.57, "CCSD(T)": 1.63}, {"member": "ZrCl3I (X = I)", "ωB97M-V": 1.87, "PBE0-D3(BJ)": 1.73, "r²SCAN-D4": 1.65, "B2GP-PLYP-D3(BJ)": 1.64, "CCSD(T)": 1.71}, {"member": "ZrCl3(NCO) (X = NCO, isocyanato)", "ωB97M-V": 1.71, "PBE0-D3(BJ)": 1.61, "r²SCAN-D4": 1.54, "B2GP-PLYP-D3(BJ)": 1.56, "CCSD(T)": 1.62}, {"member": "ZrCl3(NH2) (X = NH2, amido)", "ωB97M-V": 1.1, "PBE0-D3(BJ)": 1.02, "r²SCAN-D4": 0.97, "B2GP-PLYP-D3(BJ)": 0.96, "CCSD(T)": 1.01}, {"member": "ZrCl3(NHMe) (X = NHMe, methylamido)", "ωB97M-V": 1.06, "PBE0-D3(BJ)": 0.99, "r²SCAN-D4": 0.94, "B2GP-PLYP-D3(BJ)": 0.91, "CCSD(T)": 0.96}, {"member": "ZrCl3(NHtBu) (X = NHtBu, tert-butylamido)", "ωB97M-V": 1.08, "PBE0-D3(BJ)": 0.99, "r²SCAN-D4": 0.94, "B2GP-PLYP-D3(BJ)": 0.91}, {"member": "ZrCl3(NMe2) (X = NMe2, dimethylamido)", "ωB97M-V": 1.09, "PBE0-D3(BJ)": 1.02, "r²SCAN-D4": 0.99, "B2GP-PLYP-D3(BJ)": 0.92, "CCSD(T)": 0.98}, {"member": "ZrCl3(NEtMe) (X = NEtMe, ethylmethylamido)", "ωB97M-V": 1.1, "PBE0-D3(BJ)": 1.03, "r²SCAN-D4": 1.0, "B2GP-PLYP-D3(BJ)": 0.92}, {"member": "ZrCl3(NEt2) (X = NEt2, diethylamido)", "ωB97M-V": 1.12, "PBE0-D3(BJ)": 1.04, "r²SCAN-D4": 1.02, "B2GP-PLYP-D3(BJ)": 0.94}, {"member": "ZrCl3(NiPr2) (X = NiPr2, diisopropylamido)", "ωB97M-V": 1.08, "PBE0-D3(BJ)": 1.0, "r²SCAN-D4": 0.99, "B2GP-PLYP-D3(BJ)": 0.89}, {"member": "ZrCl3(NC4H8) (X = NC4H8, pyrrolidino)", "ωB97M-V": 1.08, "PBE0-D3(BJ)": 1.0, "r²SCAN-D4": 0.98, "B2GP-PLYP-D3(BJ)": 0.9}, {"member": "ZrCl3(NSi2H6) (X = NSi2H6, disilylamido)", "note": "ZrCl3(NSi2H6) has 1 further Zr–Si contact at a bonding distance (2.94 Å).", "ωB97M-V": 1.45, "PBE0-D3(BJ)": 1.37, "r²SCAN-D4": 1.36, "B2GP-PLYP-D3(BJ)": 1.26, "CCSD(T)": 1.34}, {"member": "ZrCl3(hmds) (X = hmds, bis(trimethylsilyl)amido)", "ωB97M-V": 1.37, "PBE0-D3(BJ)": 1.28, "r²SCAN-D4": 1.27, "B2GP-PLYP-D3(BJ)": 1.2}, {"member": "ZrCl3(OMe) (X = OMe, methoxo)", "ωB97M-V": 1.04, "PBE0-D3(BJ)": 0.98, "r²SCAN-D4": 0.96, "B2GP-PLYP-D3(BJ)": 0.89, "CCSD(T)": 0.94}, {"member": "ZrCl3(OEt) (X = OEt, ethoxo)", "ωB97M-V": 1.03, "PBE0-D3(BJ)": 0.96, "r²SCAN-D4": 0.94, "B2GP-PLYP-D3(BJ)": 0.88, "CCSD(T)": 0.93}, {"member": "ZrCl3(OiPr) (X = OiPr, isopropoxo)", "ωB97M-V": 1.02, "PBE0-D3(BJ)": 0.94, "r²SCAN-D4": 0.92, "B2GP-PLYP-D3(BJ)": 0.86}, {"member": "ZrCl3(OtBu) (X = OtBu, tert-butoxo)", "ωB97M-V": 1.02, "PBE0-D3(BJ)": 0.93, "r²SCAN-D4": 0.92, "B2GP-PLYP-D3(BJ)": 0.85}, {"member": "ZrCl3(OCH2CF3) (X = OCH2CF3, 2,2,2-trifluoroethoxo)", "ωB97M-V": 1.37, "PBE0-D3(BJ)": 1.28, "r²SCAN-D4": 1.26, "B2GP-PLYP-D3(BJ)": 1.23}, {"member": "ZrCl3(OPh) (X = OPh, phenoxo)", "ωB97M-V": 1.37, "PBE0-D3(BJ)": 1.3, "r²SCAN-D4": 1.28, "B2GP-PLYP-D3(BJ)": 1.22}, {"member": "ZrCl3(OSiH3) (X = OSiH3, siloxo)", "ωB97M-V": 1.32, "PBE0-D3(BJ)": 1.23, "r²SCAN-D4": 1.21, "B2GP-PLYP-D3(BJ)": 1.16, "CCSD(T)": 1.22}, {"member": "ZrCl3(OSiMe3) (X = OSiMe3, trimethylsiloxo)", "ωB97M-V": 1.14, "PBE0-D3(BJ)": 1.04, "r²SCAN-D4": 1.02, "B2GP-PLYP-D3(BJ)": 1.0}, {"member": "ZrCl3(SMe) (X = SMe, methanethiolato)", "ωB97M-V": 1.58, "PBE0-D3(BJ)": 1.49, "r²SCAN-D4": 1.43, "B2GP-PLYP-D3(BJ)": 1.4, "CCSD(T)": 1.47}, {"member": "ZrCl3(StBu) (X = StBu, tert-butanethiolato)", "ωB97M-V": 1.66, "PBE0-D3(BJ)": 1.56, "r²SCAN-D4": 1.51, "B2GP-PLYP-D3(BJ)": 1.46}, {"member": "ZrCl3(O2CH) (X = O2CH, formato)", "ωB97M-V": 1.53, "PBE0-D3(BJ)": 1.43, "r²SCAN-D4": 1.39, "B2GP-PLYP-D3(BJ)": 1.37, "CCSD(T)": 1.42}, {"member": "ZrCl3(OAc) (X = OAc, acetato)", "ωB97M-V": 1.35, "PBE0-D3(BJ)": 1.25, "r²SCAN-D4": 1.21, "B2GP-PLYP-D3(BJ)": 1.2, "CCSD(T)": 1.26}, {"member": "ZrCl3(acac) (X = acac, acetylacetonato)", "ωB97M-V": 1.69, "PBE0-D3(BJ)": 1.78, "r²SCAN-D4": 1.84, "B2GP-PLYP-D3(BJ)": 1.66}, {"member": "ZrCl3(hfac) (X = hfac, hexafluoroacetylacetonato)", "ωB97M-V": 3.08, "PBE0-D3(BJ)": 3.12, "r²SCAN-D4": 3.16, "B2GP-PLYP-D3(BJ)": 3.0}, {"member": "ZrCl3(Me-amd) (X = Me-amd, N,N'-dimethylacetamidinato)", "ωB97M-V": 0.88, "PBE0-D3(BJ)": 0.81, "r²SCAN-D4": 0.81, "B2GP-PLYP-D3(BJ)": 0.7}, {"member": "ZrCl3(dmae) (X = dmae, 2-dimethylaminoethoxo)", "ωB97M-V": 0.89, "PBE0-D3(BJ)": 0.79, "r²SCAN-D4": 0.75, "B2GP-PLYP-D3(BJ)": 0.69}, {"member": "ZrCl3(dmp) (X = dmp, 3-dimethylaminopropyl)", "ωB97M-V": 0.92, "PBE0-D3(BJ)": 0.8, "r²SCAN-D4": 0.75, "B2GP-PLYP-D3(BJ)": 0.71}], "agreement": {"margin": 0.05, "all methods": {"on_each_member's_sign": {"agree": 49, "disagree": 0}, "on_each_pair's_order": {"agree": 1005, "disagree": 5, "too_close_to_tell": 166}}, "PBE0-D3(BJ) against ωB97M-V": {"on_each_member's_sign": {"agree": 49, "disagree": 0}, "on_each_pair's_order": {"agree": 1033, "disagree": 1, "too_close_to_tell": 142}, "mean_difference": -0.079, "mean_absolute_difference_as_percent_of_the_mean_size": 6.1, "mean_absolute_difference_in_changes_between_members_as_percent_of_their_mean_size": 8.7}, "r²SCAN-D4 against ωB97M-V": {"on_each_member's_sign": {"agree": 49, "disagree": 0}, "on_each_pair's_order": {"agree": 1020, "disagree": 5, "too_close_to_tell": 151}, "mean_difference": -0.109, "mean_absolute_difference_as_percent_of_the_mean_size": 8.5, "mean_absolute_difference_in_changes_between_members_as_percent_of_their_mean_size": 14.2}, "B2GP-PLYP-D3(BJ) against ωB97M-V": {"on_each_member's_sign": {"agree": 49, "disagree": 0}, "on_each_pair's_order": {"agree": 1035, "disagree": 1, "too_close_to_tell": 140}, "mean_difference": -0.159, "mean_absolute_difference_as_percent_of_the_mean_size": 11.3, "mean_absolute_difference_in_changes_between_members_as_percent_of_their_mean_size": 8.2}, "CCSD(T) against ωB97M-V": {"on_each_member's_sign": {"agree": 23, "disagree": 0}, "on_each_pair's_order": {"agree": 225, "disagree": 0, "too_close_to_tell": 28}, "mean_difference": -0.101, "mean_absolute_difference_as_percent_of_the_mean_size": 7.0, "mean_absolute_difference_in_changes_between_members_as_percent_of_their_mean_size": 7.5}}}, {"quantity": "the peak of the total cross section for ionisation by electrons, in Å²", "methods_and_checks": ["The binary-encounter-Bethe (BEB) model, on PySCF's Hartree–Fock orbitals with its threshold moved to DFT's ionisation energy, or on G₀W₀'s levels from ωB97X-D3(BJ). Both have core potentials beyond Ne. On 1 measured peak cross section of a transition metal's compound, BEB on Hartree–Fock's levels is off by 0.30 Å² (2.0%), but that is too few to judge."], "members": [{"member": "ZrCpCl3 (X = Cp)", "BEB on Hartree–Fock's levels": 22.6, "BEB on G₀W₀'s levels": 25.9}, {"member": "Zr(allyl)Cl3 (X = allyl, allyl)", "BEB on Hartree–Fock's levels": 19.6, "BEB on G₀W₀'s levels": 22.5}, {"member": "ZrHCl3 (X = H)", "BEB on Hartree–Fock's levels": 13.0, "BEB on G₀W₀'s levels": 14.7}, {"member": "ZrMeCl3 (X = Me)", "BEB on Hartree–Fock's levels": 15.5, "BEB on G₀W₀'s levels": 17.6}, {"member": "ZrEtCl3 (X = Et)", "BEB on Hartree–Fock's levels": 18.0, "BEB on G₀W₀'s levels": 20.5}, {"member": "Zr(iPr)Cl3 (X = iPr, isopropyl)", "BEB on Hartree–Fock's levels": 20.6, "BEB on G₀W₀'s levels": 23.4}, {"member": "Zr(tBu)Cl3 (X = tBu, tert-butyl)", "BEB on Hartree–Fock's levels": 23.0, "BEB on G₀W₀'s levels": 26.2}, {"member": "Zr(CH2tBu)Cl3 (X = CH2tBu, neopentyl)", "BEB on Hartree–Fock's levels": 25.3, "BEB on G₀W₀'s levels": 29.0}, {"member": "Zr(CH2SiMe3)Cl3 (X = CH2SiMe3, trimethylsilylmethyl)", "BEB on Hartree–Fock's levels": 26.7, "BEB on G₀W₀'s levels": 30.5}, {"member": "Zr(CH2Ph)Cl3 (X = CH2Ph, benzyl)", "note": "Zr(CH2Ph)Cl3 has 1 further Zr–C contact at a bonding distance (2.49 Å).", "BEB on Hartree–Fock's levels": 27.1, "BEB on G₀W₀'s levels": 31.3}, {"member": "Zr(CF3)Cl3 (X = CF3, trifluoromethyl)", "BEB on Hartree–Fock's levels": 15.8, "BEB on G₀W₀'s levels": 18.4}, {"member": "Zr(vinyl)Cl3 (X = vinyl, vinyl)", "note": "Zr(vinyl)Cl3 has 1 further Zr–C contact at a bonding distance (2.60 Å).", "BEB on Hartree–Fock's levels": 17.2, "BEB on G₀W₀'s levels": 19.5}, {"member": "ZrPhCl3 (X = Ph)", "BEB on Hartree–Fock's levels": 24.6, "BEB on G₀W₀'s levels": 28.3}, {"member": "Zr(SiH3)Cl3 (X = SiH3, silyl)", "BEB on Hartree–Fock's levels": 16.9, "BEB on G₀W₀'s levels": 19.1}, {"member": "Zr(SiMe3)Cl3 (X = SiMe3, trimethylsilyl)", "BEB on Hartree–Fock's levels": 24.7, "BEB on G₀W₀'s levels": 28.1}, {"member": "Zr(SiCl3)Cl3 (X = SiCl3, trichlorosilyl)", "BEB on Hartree–Fock's levels": 23.6, "BEB on G₀W₀'s levels": 27.1}, {"member": "Zr(GeH3)Cl3 (X = GeH3, germyl)", "BEB on Hartree–Fock's levels": 17.1, "BEB on G₀W₀'s levels": 19.3}, {"member": "ZrFCl3 (X = F)", "BEB on Hartree–Fock's levels": 12.8, "BEB on G₀W₀'s levels": 14.8}, {"member": "ZrCl4 (X = Cl)", "BEB on Hartree–Fock's levels": 15.4, "BEB on G₀W₀'s levels": 17.3}, {"member": "ZrCl3Br (X = Br)", "BEB on Hartree–Fock's levels": 16.1, "BEB on G₀W₀'s levels": 18.1}, {"member": "ZrCl3I (X = I)", "BEB on Hartree–Fock's levels": 17.4, "BEB on G₀W₀'s levels": 19.4}, {"member": "ZrCl3(NCO) (X = NCO, isocyanato)", "BEB on Hartree–Fock's levels": 16.0, "BEB on G₀W₀'s levels": 18.3}, {"member": "ZrCl3(NH2) (X = NH2, amido)", "BEB on Hartree–Fock's levels": 15.1, "BEB on G₀W₀'s levels": 17.2}, {"member": "ZrCl3(NHMe) (X = NHMe, methylamido)", "BEB on Hartree–Fock's levels": 17.5, "BEB on G₀W₀'s levels": 20.0}, {"member": "ZrCl3(NHtBu) (X = NHtBu, tert-butylamido)", "BEB on Hartree–Fock's levels": 24.7, "BEB on G₀W₀'s levels": 28.2}, {"member": "ZrCl3(NMe2) (X = NMe2, dimethylamido)", "BEB on Hartree–Fock's levels": 19.9, "BEB on G₀W₀'s levels": 22.7}, {"member": "ZrCl3(NEtMe) (X = NEtMe, ethylmethylamido)", "BEB on Hartree–Fock's levels": 22.3, "BEB on G₀W₀'s levels": 25.5}, {"member": "ZrCl3(NEt2) (X = NEt2, diethylamido)", "BEB on Hartree–Fock's levels": 24.7, "BEB on G₀W₀'s levels": 28.3}, {"member": "ZrCl3(NiPr2) (X = NiPr2, diisopropylamido)", "BEB on Hartree–Fock's levels": 29.5, "BEB on G₀W₀'s levels": 33.9}, {"member": "ZrCl3(NC4H8) (X = NC4H8, pyrrolidino)", "BEB on Hartree–Fock's levels": 23.9, "BEB on G₀W₀'s levels": 27.4}, {"member": "ZrCl3(NSi2H6) (X = NSi2H6, disilylamido)", "note": "ZrCl3(NSi2H6) has 1 further Zr–Si contact at a bonding distance (2.94 Å).", "BEB on Hartree–Fock's levels": 21.7, "BEB on G₀W₀'s levels": 24.7}, {"member": "ZrCl3(hmds) (X = hmds, bis(trimethylsilyl)amido)", "BEB on Hartree–Fock's levels": 36.5, "BEB on G₀W₀'s levels": 42.2}, {"member": "ZrCl3(OMe) (X = OMe, methoxo)", "BEB on Hartree–Fock's levels": 16.7, "BEB on G₀W₀'s levels": 18.9}, {"member": "ZrCl3(OEt) (X = OEt, ethoxo)", "BEB on Hartree–Fock's levels": 19.1, "BEB on G₀W₀'s levels": 21.6}, {"member": "ZrCl3(OiPr) (X = OiPr, isopropoxo)", "BEB on Hartree–Fock's levels": 21.5, "BEB on G₀W₀'s levels": 24.3}, {"member": "ZrCl3(OtBu) (X = OtBu, tert-butoxo)", "BEB on Hartree–Fock's levels": 23.9, "BEB on G₀W₀'s levels": 27.0}, {"member": "ZrCl3(OCH2CF3) (X = OCH2CF3, 2,2,2-trifluoroethoxo)", "BEB on Hartree–Fock's levels": 19.1, "BEB on G₀W₀'s levels": 22.4}, {"member": "ZrCl3(OPh) (X = OPh, phenoxo)", "BEB on Hartree–Fock's levels": 25.2, "BEB on G₀W₀'s levels": 29.1}, {"member": "ZrCl3(OSiH3) (X = OSiH3, siloxo)", "BEB on Hartree–Fock's levels": 17.5, "BEB on G₀W₀'s levels": 19.7}, {"member": "ZrCl3(OSiMe3) (X = OSiMe3, trimethylsiloxo)", "BEB on Hartree–Fock's levels": 24.9, "BEB on G₀W₀'s levels": 28.2}, {"member": "ZrCl3(SMe) (X = SMe, methanethiolato)", "BEB on Hartree–Fock's levels": 18.6, "BEB on G₀W₀'s levels": 21.2}, {"member": "ZrCl3(StBu) (X = StBu, tert-butanethiolato)", "BEB on Hartree–Fock's levels": 25.9, "BEB on G₀W₀'s levels": 29.8}, {"member": "ZrCl3(O2CH) (X = O2CH, formato)", "BEB on Hartree–Fock's levels": 16.1, "BEB on G₀W₀'s levels": 18.6}, {"member": "ZrCl3(OAc) (X = OAc, acetato)", "BEB on Hartree–Fock's levels": 18.5, "BEB on G₀W₀'s levels": 21.4}, {"member": "ZrCl3(acac) (X = acac, acetylacetonato)", "BEB on Hartree–Fock's levels": 25.4, "BEB on G₀W₀'s levels": 29.7}, {"member": "ZrCl3(hfac) (X = hfac, hexafluoroacetylacetonato)", "BEB on Hartree–Fock's levels": 25.9, "BEB on G₀W₀'s levels": 30.9}, {"member": "ZrCl3(Me-amd) (X = Me-amd, N,N'-dimethylacetamidinato)", "BEB on Hartree–Fock's levels": 25.9, "BEB on G₀W₀'s levels": 29.9}, {"member": "ZrCl3(dmae) (X = dmae, 2-dimethylaminoethoxo)", "BEB on Hartree–Fock's levels": 25.5, "BEB on G₀W₀'s levels": 29.5}, {"member": "ZrCl3(dmp) (X = dmp, 3-dimethylaminopropyl)", "BEB on Hartree–Fock's levels": 27.4, "BEB on G₀W₀'s levels": 31.5}], "agreement": {"BEB on G₀W₀'s levels against BEB on Hartree–Fock's levels": {"on_each_member's_sign": {"agree": 49, "disagree": 0}, "on_each_pair's_order": {"agree": 1150, "disagree": 14, "too_close_to_tell": 12}, "mean_difference": 3.09, "mean_absolute_difference_as_percent_of_the_mean_size": 14.5, "mean_absolute_difference_in_changes_between_members_as_percent_of_their_mean_size": 18.1}}}, {"quantity": "the mean static electronic polarisability, in Å³", "methods_and_checks": ["ωB97M-V without its VV10 term, in PySCF, with all electrons in x2c-TZVPPall and diffuse functions. The polarisability is the electronic part alone, from the dipole in small static fields. The check that follows covers only the members that are marked as within it. On 16 measured polarisabilities (of hydrides, halides, three metallocenes and OsO4), ωB97M-V is off by a mean of 0.31 Å³ (3.6%), which passes the limit of 6% that was set beforehand, as do its trends."], "members": [{"member": "ZrCpCl3 (X = Cp)", "ωB97M-V": 19.5}, {"member": "Zr(allyl)Cl3 (X = allyl, allyl)", "ωB97M-V": 17.7}, {"member": "ZrHCl3 (X = H)", "ωB97M-V": 12.6}, {"member": "ZrMeCl3 (X = Me)", "ωB97M-V": 14.4}, {"member": "ZrEtCl3 (X = Et)", "ωB97M-V": 16.2}, {"member": "Zr(iPr)Cl3 (X = iPr, isopropyl)", "ωB97M-V": 18.1}, {"member": "Zr(tBu)Cl3 (X = tBu, tert-butyl)", "ωB97M-V": 20.0}, {"member": "Zr(CH2tBu)Cl3 (X = CH2tBu, neopentyl)", "ωB97M-V": 21.7}, {"member": "Zr(CH2SiMe3)Cl3 (X = CH2SiMe3, trimethylsilylmethyl)", "ωB97M-V": 23.5}, {"member": "Zr(CH2Ph)Cl3 (X = CH2Ph, benzyl)", "note": "Zr(CH2Ph)Cl3 has 1 further Zr–C contact at a bonding distance (2.49 Å).", "ωB97M-V": 24.2}, {"member": "Zr(CF3)Cl3 (X = CF3, trifluoromethyl)", "ωB97M-V": 14.6}, {"member": "Zr(vinyl)Cl3 (X = vinyl, vinyl)", "note": "Zr(vinyl)Cl3 has 1 further Zr–C contact at a bonding distance (2.60 Å).", "ωB97M-V": 15.8}, {"member": "ZrPhCl3 (X = Ph)", "ωB97M-V": 23.2}, {"member": "Zr(SiH3)Cl3 (X = SiH3, silyl)", "ωB97M-V": 17.6}, {"member": "Zr(SiMe3)Cl3 (X = SiMe3, trimethylsilyl)", "ωB97M-V": 22.9}, {"member": "Zr(SiCl3)Cl3 (X = SiCl3, trichlorosilyl)", "ωB97M-V": 22.8}, {"member": "Zr(GeH3)Cl3 (X = GeH3, germyl)", "ωB97M-V": 18.2}, {"member": "ZrFCl3 (X = F)", "ωB97M-V": 12.0}, {"member": "ZrCl4 (X = Cl)", "ωB97M-V": 14.3}, {"member": "ZrCl3Br (X = Br)", "ωB97M-V": 15.4}, {"member": "ZrCl3I (X = I)", "ωB97M-V": 17.5}, {"member": "ZrCl3(NCO) (X = NCO, isocyanato)", "ωB97M-V": 15.9}, {"member": "ZrCl3(NH2) (X = NH2, amido)", "ωB97M-V": 13.7}, {"member": "ZrCl3(NHMe) (X = NHMe, methylamido)", "ωB97M-V": 15.5}, {"member": "ZrCl3(NHtBu) (X = NHtBu, tert-butylamido)", "ωB97M-V": 21.0}, {"member": "ZrCl3(NMe2) (X = NMe2, dimethylamido)", "ωB97M-V": 17.6}, {"member": "ZrCl3(NEtMe) (X = NEtMe, ethylmethylamido)", "ωB97M-V": 19.3}, {"member": "ZrCl3(NEt2) (X = NEt2, diethylamido)", "ωB97M-V": 21.1}, {"member": "ZrCl3(NiPr2) (X = NiPr2, diisopropylamido)", "ωB97M-V": 24.3}, {"member": "ZrCl3(NC4H8) (X = NC4H8, pyrrolidino)", "ωB97M-V": 20.5}, {"member": "ZrCl3(NSi2H6) (X = NSi2H6, disilylamido)", "note": "ZrCl3(NSi2H6) has 1 further Zr–Si contact at a bonding distance (2.94 Å).", "ωB97M-V": 20.9}, {"member": "ZrCl3(hmds) (X = hmds, bis(trimethylsilyl)amido)", "ωB97M-V": 30.9}, {"member": "ZrCl3(OMe) (X = OMe, methoxo)", "ωB97M-V": 15.0}, {"member": "ZrCl3(OEt) (X = OEt, ethoxo)", "ωB97M-V": 16.8}, {"member": "ZrCl3(OiPr) (X = OiPr, isopropoxo)", "ωB97M-V": 18.6}, {"member": "ZrCl3(OtBu) (X = OtBu, tert-butoxo)", "ωB97M-V": 20.4}, {"member": "ZrCl3(OCH2CF3) (X = OCH2CF3, 2,2,2-trifluoroethoxo)", "ωB97M-V": 16.9}, {"member": "ZrCl3(OPh) (X = OPh, phenoxo)", "ωB97M-V": 24.0}, {"member": "ZrCl3(OSiH3) (X = OSiH3, siloxo)", "ωB97M-V": 16.7}, {"member": "ZrCl3(OSiMe3) (X = OSiMe3, trimethylsiloxo)", "ωB97M-V": 21.9}, {"member": "ZrCl3(SMe) (X = SMe, methanethiolato)", "ωB97M-V": 17.3}, {"member": "ZrCl3(StBu) (X = StBu, tert-butanethiolato)", "ωB97M-V": 23.1}, {"member": "ZrCl3(O2CH) (X = O2CH, formato)", "ωB97M-V": 14.5}, {"member": "ZrCl3(OAc) (X = OAc, acetato)", "ωB97M-V": 16.5}, {"member": "ZrCl3(acac) (X = acac, acetylacetonato)", "ωB97M-V": 23.0}, {"member": "ZrCl3(hfac) (X = hfac, hexafluoroacetylacetonato)", "ωB97M-V": 23.3}, {"member": "ZrCl3(Me-amd) (X = Me-amd, N,N'-dimethylacetamidinato)", "ωB97M-V": 22.0}, {"member": "ZrCl3(dmae) (X = dmae, 2-dimethylaminoethoxo)", "ωB97M-V": 21.0}, {"member": "ZrCl3(dmp) (X = dmp, 3-dimethylaminopropyl)", "ωB97M-V": 22.4}]}]}